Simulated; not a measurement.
{"formula": "Pt2SnS6", "space_group": "C2/m", "property": "relaxed structure and formation energy", "method": {"name": "r²SCAN+rVV10", "program": "dft", "known_error": "On layered crystals in our tests, it missed measured formation enthalpies by 0.08 eV per atom and volumes by 1.9% on average. Its competing phases and elements may have used any of our builds. Put on one zero, their energies agreed within 0.13 meV per atom in nine of ten, but about one magnetic run in fifty ended in another state."}, "notes": ["A learned potential took the relaxation's first steps, and DFT finished it. No distortion of lower symmetry was looked for, except any that an order of spins or orbitals brings, so the crystal may be unstable against one.", "The values with spin–orbit coupling rest on a further run, with no atom moved. All the others leave it out.", "The hull is built from a list of measured and predicted phases of these elements, in the same method. Most of those were relaxed by a learned potential and then loosely by DFT, which in a few left the potential's cell as it was.", "In our tests the cohesive energies of 22 transition metals missed by 0.4 eV per atom on average, and a compound carries its elements' errors in proportion.", "A label such as S1 counts that element's sites, in the structure's order.", "The formation energy is relative to fcc Pt, grey Sn and orthorhombic S₈.", "Our list of phases has no other structure of this formula, so none was compared.", "The gap in r²SCAN+rVV10 is typically 20 to 30% too narrow, by our tests."], "values": {"formation_energy_eV_per_atom": -0.487, "energy_above_hull_meV_per_atom": 0, "cohesive_energy_eV_per_atom": 4.28, "band_gap_eV": 1.4, "gap_is_direct": false, "least_direct_gap_eV": 1.69, "density_g_per_cm3": 6.27, "volume_Å3_per_atom": 20.65, "magnetic_order": "none", "formation_energy_with_spin_orbit_eV_per_atom": -0.487, "band_gap_with_spin_orbit_eV": 1.42, "least_direct_gap_with_spin_orbit_eV": 1.69, "dimensions_of_bonding": 2, "is_polar": false, "nearest_neighbours_Å": {"Pt–S": 2.38, "Sn–S": 2.56}, "neighbours": {"Pt": "6 S (1 at 2.38, 3 at 2.39 and 2 at 2.40 Å) [PtS₆ octahedron, angles 83 to 97°]", "Sn": "6 S at 2.56 Å [SnS₆ octahedron, angles 83 to 97°]", "S1": "2 Pt at 2.40 Å and 1 Sn at 2.56 Å", "S2": "3 Pt (1 at 2.38 and 2 at 2.39 Å)", "S3": "1 Pt at 2.39 Å and 2 Sn at 2.56 Å"}, "shortest_distances_of_other_pairs_Å": {"Pt–Pt": 3.52, "Sn–Sn": 3.58, "Pt–Sn": 3.59}, "lowest_mixture_of_other_formulas": [{"formula": "PtS2", "space_group": "P-3m1", "share_of_atoms": 0.5, "formation_energy_eV_per_atom": -0.444, "structure_is_from": "the Materials Project"}, {"formula": "PtSn2S6", "space_group": "P-31m", "share_of_atoms": 0.5, "formation_energy_eV_per_atom": -0.524, "structure_is_from": "our own calculations"}], "energy_above_that_mixture_meV_per_atom": -3}, "structure": {"cell": {"a": 11.417, "b": 3.579, "c": 9.937, "beta": 113.78}, "sites": [["Pt", "4i", 0.3312, 0, 0.6641], ["Sn", "2a", 0, 0, 0], ["S", "4i", 0.0165, 0, 0.2647], ["S", "4i", 0.3206, 0, 0.42], ["S", "4i", 0.3257, 0, 0.9016]], "relaxed_in": "r²SCAN+rVV10", "before_relaxation": {"source": "a calculated one from the Alexandria database", "space_group": "C2/m", "cell": {"a": 12.504, "b": 3.618, "c": 10.381, "beta": 117.1}, "sites": [["Pt", "4i", 0.3312, 0, 0.6643], ["Sn", "2a", 0, 0, 0], ["S", "4i", 0.0259, 0, 0.2617], ["S", "4i", 0.312, 0, 0.4237], ["S", "4i", 0.334, 0, 0.8973]]}}, "notes_on_the_results": {"notes": ["Through its 6 S, Pt shares edges with 4 Pt and 2 Sn. Through its 6 S, Sn shares edges with 4 Pt and 2 Sn.", "The strongest bonds, judged by their lengths, form layers, and the shortest contact between those is S–S at 3.57 Å.", "No moments survive from a start with parallel spins.", "The band gap is indirect, from a point near k = (0.02, 0.08, 0.07) to a point near k = (0, 0.29, 0). The least direct gap lies at a point near k = (0, 0.19, 0). Here k is in the reciprocal axes of the conventional cell."]}, "run_times": {"relaxation_and_ground_state": ["The learned potential PET-MAD, first guess at the structure, which DFT may not use (9 atoms): 13 s on 4 vCPUs (AMD EPYC).", "r²SCAN+rVV10 single point, 2 runs (9 atoms): 4 s (36 k-points) and 11 s (54 k-points, spin-polarised) on 4 vCPUs (AMD EPYC).", "r²SCAN+rVV10 relaxation, 2 runs (9 atoms): 7 s (54 k-points, 8 steps) and 8 s (240 k-points, 2 steps) on 16 vCPUs (AMD EPYC).", "r²SCAN+rVV10 single point with band energies (9 atoms, 54 k-points, bands at 103 k-points): 6 s on 16 vCPUs (AMD EPYC).", "r²SCAN+rVV10 single point with band energies, 3 runs (9 atoms, 54 k-points): from 6 s (bands at 15 k-points) to 13 s (bands at 41 k-points) on 4 vCPUs (AMD EPYC), summing to 27 s.", "r²SCAN+rVV10+SOC single point with band energies (9 atoms, 36 k-points, bands at 14 k-points): 7 s on 16 vCPUs (AMD EPYC).", "Together these used 11 vCPU-minutes."]}}